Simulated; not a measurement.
{"formula": "YbMgH4", "space_group": "Cmc2_1", "property": "relaxed structure and formation energy", "method": {"name": "r²SCAN", "program": "dft", "known_error": "On compounds other than oxides and halides in our tests, it missed measured formation enthalpies by 0.06 eV per atom and volumes by 1.6% on average. Its competing phases and elements may have used any of our builds. Put on one zero, their energies agreed within 0.13 meV per atom in nine of ten, but about one magnetic run in fifty ended in another state."}, "notes": ["A learned potential took the relaxation's first steps, and DFT finished it. No distortion of lower symmetry was looked for, except any that an order of spins or orbitals brings, so the crystal may be unstable against one.", "The hull is built from a list of measured and predicted phases of these elements, in the same method. Most of those were relaxed by a learned potential and then loosely by DFT, which in a few left the potential's cell as it was.", "The formation energy leaves out zero-point energy, which matters with so much hydrogen.", "A label such as H1 counts that element's sites, in the structure's order.", "The formation energy is relative to fcc Yb, hcp Mg and H₂ molecules.", "Our list of phases has no other structure of this formula, so none was compared.", "r²SCAN binds trivalent Yb too weakly, by about 0.6 eV for each Yb atom beyond its usual error, and divalent YbCl₂ by 0.4, in our tests against measurement.", "With spin–orbit coupling a gap in r²SCAN is usually too narrow, so it needn't be nearer the real one than the gap without."], "caution": "Some of these results are doubtful; see the notes after them.", "values": {"formation_energy_eV_per_atom": -0.461, "energy_above_hull_meV_per_atom": 38, "cohesive_energy_eV_per_atom": 2.64, "band_gap_eV": 0.3, "gap_is_direct": false, "least_direct_gap_eV": 0.45, "density_g_per_cm3": 5.25, "volume_Å3_per_atom": 10.63, "magnetic_order": "none", "formation_energy_with_spin_orbit_eV_per_atom": -0.452, "band_gap_with_spin_orbit_eV": 0.0, "states_at_fermi_level_with_spin_orbit_per_eV_per_atom": null, "dimensions_of_bonding": 3, "is_polar": true, "nearest_neighbours_Å": {"Mg–H": 1.87, "Yb–H": 2.23}, "neighbours": {"Yb": "9 H at 2.23 to 2.44 Å", "Mg": "6 H at 1.87 to 2.04 Å [MgH₆ octahedron, angles 67 to 108°]", "H1": "2 Mg at 1.87 Å (158° apart) and 1 Yb at 2.28 Å", "H2": "1 Mg at 1.95 Å and 3 Yb (1 at 2.23 and 2 at 2.28 Å)", "H3": "1 Mg at 1.92 Å and 3 Yb (2 at 2.36 and 1 at 2.44 Å)", "H4": "2 Mg at 1.88 and 2.04 Å (122° apart) and 2 Yb at 2.37 Å"}, "shortest_distances_of_other_pairs_Å": {"Yb–Mg": 3.16, "Mg–Mg": 3.43, "Yb–Yb": 3.66}, "lowest_mixture_of_other_formulas": [{"formula": "Yb4H9", "space_group": "I4/mmm", "share_of_atoms": 0.542, "formation_energy_eV_per_atom": -0.706, "structure_is_by_analogy": true}, {"formula": "MgH2", "space_group": "P4_2/mnm", "share_of_atoms": 0.438, "formation_energy_eV_per_atom": -0.265, "structure_is_from": "the Materials Project"}, {"formula": "Mg", "share_of_atoms": 0.021}], "energy_above_that_mixture_meV_per_atom": 38}, "structure": {"cell": {"a": 3.661, "b": 13.079, "c": 5.325}, "sites": [["Yb", "4a", 0, 0.1638, 0], ["Mg", "4a", 0, 0.4176, 0.0596], ["H", "4a", 0, 0.0787, 0.6259], ["H", "4a", 0, 0.2944, 0.2677], ["H", "4a", 0, 0.3265, 0.7772], ["H", "4a", 0, 0.4482, 0.4356]], "relaxed_in": "r²SCAN", "before_relaxation": {"source": "a calculated one from the Alexandria database", "space_group": "Cmc2_1", "cell": {"a": 3.729, "b": 13.023, "c": 5.292}, "sites": [["Yb", "4a", 0, 0.1607, 0], ["Mg", "4a", 0, 0.4156, 0.0543], ["H", "4a", 0, 0.0805, 0.6022], ["H", "4a", 0, 0.2946, 0.2647], ["H", "4a", 0, 0.3275, 0.7694], ["H", "4a", 0, 0.4513, 0.4211]]}}, "notes_on_the_results": {"notes": ["The values with spin–orbit coupling rest on a further run, with no atom moved. All the others leave it out. The states vary steeply with energy near the Fermi level, so their average can be far from the density at that level itself.", "With a gap as narrow as this crystal's, r²SCAN can put the wrong valley lowest, as it does in Ge.", "Through its 9 H, Yb shares faces with 2 Yb and 2 Mg, edges with 4 Yb and 1 Mg, and corners with 4 Mg. Through its 6 H, Mg shares faces with 2 Yb, an edge with 1 Yb, and corners with 4 Yb and 4 Mg (Mg–H–Mg 122 to 158°).", "No moments survive from a start with parallel spins.", "The band gap is indirect, from the zone-boundary point k = (0, 1, 0) to a point near k = (0.3, 0, 0). The least direct gap lies at a point near k = (0.29, 0, 0). r²SCAN puts ytterbium's filled 4f states too high, so the real gap may be much wider than r²SCAN's. Here k is in the reciprocal axes of the conventional cell.", "With spin–orbit coupling any gap is at most 0.05 eV."]}, "run_times": {"relaxation_and_ground_state": ["The learned potential PET-MAD, first guess at the structure, which DFT may not use (12 atoms): 14 s on 4 vCPUs (Intel Xeon).", "r²SCAN single point, 4 runs (12 atoms): from 15 s (120 k-points) to 48 s (384 k-points) on 4 vCPUs (Intel Xeon), summing to 1.7 min.", "r²SCAN relaxation (12 atoms, 160 k-points, 8 steps): 23 s on 16 vCPUs (Intel Xeon).", "r²SCAN single point with band energies (12 atoms, 162 k-points, bands at 176 k-points): 6 s on 16 vCPUs (AMD EPYC).", "r²SCAN single point with band energies (12 atoms, 162 k-points, bands at 14 k-points): 16 s on 4 vCPUs (Intel Xeon).", "r²SCAN+SOC single point with band energies (12 atoms, 120 k-points, bands at 14 k-points): 13 s on 16 vCPUs (Intel Xeon).", "r²SCAN+SOC single point with density of states (12 atoms, 162 k-points, 1,296-point k-mesh for the density of states): 2.2 min on 16 vCPUs (Intel Xeon).", "Together these used 55 vCPU-minutes."]}}